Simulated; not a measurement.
{"formula": "Ca2N2F", "space_group": "C2/c", "property": "plasma frequency and Fermi velocity", "method": {"name": "r²SCAN", "program": "The DFT code and BoltzTraP2 26.3.1", "known_error": "In our tests on 28 metals, its plasma frequencies missed the measured ones by 13% in the median and were mostly too high, most of all in the magnets Fe and FeSn, at 1.7 and 2.6 times the measured."}, "notes": ["BoltzTraP2 interpolated the bands from 1074 irreducible k-points. The sums over the Fermi surface are at 300 K, without spin–orbit coupling. The plasma frequency is Drude's, unscreened. All electrons are taken to have one mean free path λ, which isn't calculated. Correlations that make electrons heavier are left out."], "caution": "Some of these results are doubtful; see the notes after them.", "values": {"plasma_frequency_eV": 2.54, "rms_fermi_velocity_1e5_m_per_s": 3.96, "resistivity_times_mean_free_path_1e-16_ohm_m2": 31.0, "lowest_plasma_frequency_eV": 0.29, "highest_plasma_frequency_eV": 3.63, "resistivity_times_mean_free_path_along_best_axis_1e-16_ohm_m2": 17.6, "resistivity_times_mean_free_path_along_worst_axis_1e-16_ohm_m2": null}, "structure": {"cell": {"a": 12.488, "b": 4.065, "c": 6.13, "beta": 108.46}, "sites": [["Ca", "8f", 0.1397, 0.1736, 0.1146], ["N", "8f", 0.2186, 0.3738, 0.516], ["F", "4e", 0, 0.9319, 0.25]], "relaxed_in": "r²SCAN", "starting_structure": "a calculated one from the Alexandria database"}, "ground_state": {"method": "r²SCAN", "program": "dft", "energy_above_hull_meV_per_atom": 72, "magnetic_order": "none"}, "notes_on_the_results": {"notes": ["The plasma frequency is 3.63 eV along b, 2.47 along c and 0.29 normal to the bc plane, with a root mean square of 2.54. On their own k-mesh, these sums have 0.23 states per eV and atom at the Fermi level.", "The resistivity times λ is 17.6 × 10⁻¹⁶ Ω m² along b, 25.5 along c and 1900 normal to the bc plane, with a harmonic mean of 31.0. A product of over 999 isn't given as a value, since it is only rough, and the k-mesh's noise can make it far too low."]}, "run_times": {"this_property": ["r²SCAN single point with band energies, 5 runs (10 atoms, 360 k-points): from 11 s (bands at 146 k-points) to 24 s (bands at 429 k-points) on 16 vCPUs (AMD EPYC), summing to 95 s.", "BoltzTraP2, band interpolation and Boltzmann transport, 3 runs (10 atoms, 3 bands): from 3 s (146 irreducible k-points) to 7 s (1,074 irreducible k-points) on 4 vCPUs (AMD EPYC), summing to 13 s.", "Together these used 26 vCPU-minutes."]}}